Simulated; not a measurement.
{"formula": "LiAgSiF6", "space_group": "P-31c", "property": "Bader charges", "method": {"name": "r²SCAN, with Bader's analysis of the density", "program": "our DFT code", "known_error": "In our tests on over 100 crystals, our DFT code's and VASP's mean charges of an element differed by 0.01 e in the median, and by about 0.3 e at most, in perchlorates, where our DFT code's match a calculation with all the electrons."}, "notes": ["A Bader charge is not an oxidation state: in a salt it's usually smaller, and in an alloy it also counts how the atoms share the space.", "Our own script averages the atoms' charges, and gives any maximum of the density on a bond between two like atoms of a non-metal or metalloid to those atoms.", "The remaining notes are on the crystal's structure and ground state.", "r²SCAN puts Cu's and Ag's filled d levels too high, so such a compound's gap is typically 1 to 2 eV too narrow, and can close."], "values": {"mean_charges_e": {"Li": 0.92, "Ag": 0.86, "Si": 3.41, "F": -0.86}, "mean_basin_volumes_Å3": {"Li": 2.9, "Ag": 20.5, "Si": 2.3, "F": 14.0}}, "structure": {"cell": {"a": 4.971, "c": 10.345}, "sites": [["Li", "2c", "1/3", "2/3", 0.25], ["Ag", "2b", 0, 0, 0], ["Si", "2d", "2/3", "1/3", 0.25], ["F", "12i", 0.0457, 0.3948, 0.6563]], "relaxed_in": "r²SCAN", "starting_structure": "a calculated one from the Alexandria database"}, "ground_state": {"method": "r²SCAN", "program": "our DFT code", "energy_above_hull_meV_per_atom": 8, "magnetic_order": "none"}, "run_times": {"this_property": ["Our DFT code, r²SCAN single point with Bader charges (18 atoms, 256 k-points): 31 s on 4 vCPUs (Intel Xeon)."]}}